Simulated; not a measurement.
{"property": "how strain changes a hop's barrier", "host": "wurtzite BeO", "formula": "BeO", "defect": "an interstitial W", "symbol": "W_i", "method": "Plane-wave PAW DFT, in a supercell of 224 sites with one k-point away from Γ, Gaussian smearing of 0.01 eV and no symmetry, at 0 K and without vibrations, dispersion or spin–orbit coupling. The starts are the lowest form and the highest saddle of the lowest path for long-range travel that a search with elastic bands had found in r²SCAN, without strain and with an older build. r²SCAN relaxed the atoms to 0.005 eV/Å without strain, and to 0.01 at each strain of the series. The saddle, to twice those forces, came from a minimum-mode search that tested its curvature and order once but not its ends, and was mostly followed by relaxations across that mode and our own Newton steps along it. HSE06, PBEsol and DD-r²SCAN each moved the atoms again, without strain. Each method has its own lattice and elastic constants, and its cutoff's middle is 570 eV in r²SCAN, 510 eV in HSE06, 510 eV in PBEsol and 570 eV in DD-r²SCAN. DD-r²SCAN is a dielectric-dependent global hybrid on r²SCAN, whose 33.8% of exact exchange is the inverse of r²SCAN's optical permittivity. Each relaxed cell was searched for lower electronic states, with an open shell's net spin held. A strained one starts from the unstrained structure and magnetic order, so another form may come lower under strain. Dipoles come from the stress less the perfect supercell's, averaged over the defect's own symmetry. Charged formation energies have Kumagai and Oba's correction, with r²SCAN's static permittivity and its slope in the strain. Their dipoles take the band edge's own slope, in place of the program's estimated offset. A barrier is a plain difference of energies.", "known_error": "This kind missed its check against measurements. The main methods missed five measured migration volumes, all small, by 93% of their mean size on average. Only one was in a host with a gap, germanium, where r²SCAN has the right sign but over twice the size. No saddle's anisotropy was checked. A migration volume can depend on the supercell's size, mostly in oxides and Ge. In r²SCAN a larger supercell changed 13 of 77 migration volumes by over 10% and 0.5 Å³, with a median of 19% among those. Ten of them were among the 32 in oxides, and two among the five in Ge.", "definitions": "Strain and stress are positive in tension. The conventional cell's a lies along x and its b in the plane of x and y, and tensors are listed as xx, yy, zz, yz, xz and xy. The elastic dipole is minus the formation energy's slope in the strain, with the atoms' chemical potentials fixed. The relaxation volume is that energy's slope in the pressure, where 1 Å³ is 6.24 meV/GPa. It's the crystal's change of volume at a fixed number of sites. An atom's listed neighbours are only its nearest, and may leave out bonds that are over about a tenth longer. A charged defect's values depend on where its electrons go, and have the Fermi level tied to the valence band's top unless they name the conduction band. Where a strain splits either edge, dipoles and slopes take its mean. The barrier is the saddle's energy over the lowest form's, which needn't lie beside it, and leaves out the defect's formation. The migration dipole is the saddle's less the mean over the lowest form's orientations, and a positive migration volume means that pressure raises the barrier. Under biaxial strain the crystal is a film on the named plane with a free face, and under uniaxial stress a bar along the named direction with free sides, both by linear elasticity. Slopes are for the printed orientation under each equivalent plane or direction. The series takes at each sign the one that lowers the energy most, as if the defect could turn, and does so for the form and the saddle separately, so it gives the easiest copy of this hop, which needn't be enough for long-range travel. The barrier's slopes hold only while a strain splits the lowest form's orientations by less than kT.", "notes": ["In its lowest form the added W has taken a site of Be, and the atom between the sites is the Be that it ousted.", "Another form lay within 0.15 eV of the lowest, and could fall below it under strain.", "This charge needn't be the stable one at a given Fermi level.", "Without strain, one such path runs only within one plane, or any equivalent one, and the search found none as low that spreads further.", "All the methods share a supercell and k-point that needn't have the host's symmetry. Where an unpaired electron has nearly equal orbitals to choose from, that can pick one or turn the dipole.", "PBEsol has no value for the saddle, since an atom moved 0.36 Å from r²SCAN's structure.", "At a biaxial strain of +1% in r²SCAN, the saddle may have changed its form, as an atom moved 0.39 Å and its energy is 21 meV lower than the stresses account for.", "At a biaxial strain of +2% in r²SCAN, the saddle may have changed its form, as an atom moved 0.41 Å.", "At a uniaxial strain of +1% in r²SCAN, the saddle may have changed its form, as an atom moved 0.37 Å and its energy is 15 meV lower than the stresses account for."], "host_crystal": {"space_group": "P6_3mc", "a_b_c_Å": {"r²SCAN": [2.691, 2.691, 4.371], "HSE06": [2.684, 2.684, 4.357], "PBEsol": [2.692, 2.692, 4.371], "DD-r²SCAN": [2.669, 2.669, 4.333]}, "volume_per_atom_Å3": {"r²SCAN": 6.85, "HSE06": 6.8, "PBEsol": 6.86, "DD-r²SCAN": 6.68}, "bulk_modulus_GPa": {"r²SCAN": 225, "HSE06": 228, "PBEsol": 217, "DD-r²SCAN": 240}, "elastic_constants_in_r²SCAN_GPa": {"C11": 462, "C12": 125, "C13": 87, "C33": 501, "C44": 149, "C66": 168}, "band_gap_eV": {"r²SCAN": 8.56, "HSE06": 9.65, "PBEsol": 7.52, "DD-r²SCAN": 12.01}, "gap_under_pressure_meV_per_GPa": {"r²SCAN": 49.3, "HSE06": 50.0, "PBEsol": 48.1, "DD-r²SCAN": 50.8}}, "lowest_form": {"charge": 2, "net_spin_μB": 2, "structure_in_r²SCAN": {"point_group_within_0.04_Å": "1", "in_words": "One W has 3 O at 1.90 to 2.02 Å, 1 Be at 2.16 Å, 2 O at 2.17 to 2.21 Å and 5 Be at 2.54 to 2.74 Å, and lies 0.42 Å from a site of Be, which in the perfect crystal has 4 neighbours at a mean 1.65 Å. One Be lies between the sites, with 3 O at 1.56 to 1.60 Å, 3 Be at 2.04 to 2.05 Å and 1 W at 2.16 Å. The host's other largest moves are O by 0.55 Å, O by 0.36 Å and O by 0.34 Å. The largest moments, in μB, are 1.35 on W, 0.10 on O and 0.10 on O.", "nearest_atoms_Å": ["W -0.67 -0.29 -0.80", "Be 0.67 0.29 0.80", "O 1.97 -0.46 1.22", "O 0.70 1.80 1.25", "O -0.63 -0.47 1.36", "O -0.68 1.57 -1.17", "O 0.90 -1.51 -1.09", "O -2.26 -1.51 -1.02", "Be -0.80 1.16 1.91", "Be 0.69 -1.45 1.90", "Be 2.18 1.15 1.88", "Be 0.76 1.97 -0.55", "O -0.66 -0.46 -3.01", "Be -0.66 1.27 -2.80", "Be -2.12 -1.37 -2.67", "Be 0.79 -1.36 -2.72", "Be -2.09 2.02 -0.44"]}, "Bader_charges_and_volumes_in_r²SCAN": "W +1.19 e and 14.1 Å³; Be +1.64 e and 1.4 Å³; the perfect host's Be +1.76 e and 1.4 Å³; the perfect host's O -1.76 e and 12.3 Å³", "elastic_dipole_eV": {"r²SCAN": [25.1, 33.1, 36.8, -1.0, -0.6, 2.7], "HSE06": [25.3, 33.2, 36.1, -1.0, -0.6, 2.7], "PBEsol": [23.3, 31.0, 35.6, -1.0, -0.5, 2.3], "DD-r²SCAN": [26.5, 34.8, 37.2, -1.0, -0.6, 3.1]}, "relaxation_volume_Å3": {"r²SCAN": 22.6, "HSE06": 22.2, "PBEsol": 22.1, "DD-r²SCAN": 21.9}, "relaxation_volume_with_the_Fermi_level_at_the_conduction_band_Å3": {"r²SCAN": 38.4, "HSE06": 38.2, "PBEsol": 37.5, "DD-r²SCAN": 38.2}}, "saddle": {"charge": 2, "net_spin_μB": 2, "structure_in_r²SCAN": {"point_group_within_0.04_Å": "1", "in_words": "One W lies between the sites, with 3 O at 1.97 to 2.01 Å, 3 O at 2.16 to 2.36 Å, 5 Be at 2.27 to 2.56 Å and 2 Be at 2.77 to 2.83 Å. One Be lies between the sites, with 4 O at 1.53 to 1.71 Å and 2 Be at 2.01 to 2.07 Å. One Be lies between the sites, with 2 O at 1.56 to 1.61 Å and 1 Be at 2.01 Å. A site of Be, which in the perfect crystal has 4 neighbours at a mean 1.65 Å, is empty, with 2 O at 1.89 to 1.91 Å and 2 O at 2.12 to 2.13 Å from its middle. A site of Be, which in the perfect crystal has 4 neighbours at a mean 1.65 Å, is empty, with 4 O at 1.55 to 1.81 Å from its middle. The host's other largest moves are Be by 0.63 Å, O by 0.49 Å and O by 0.49 Å. The largest moments, in μB, are 1.43 on W.", "nearest_atoms_Å": ["W -2.03 -0.46 0.45", "Be 1.62 0.21 -0.94", "Be 0.23 -0.05 0.49", "O 2.91 0.97 -0.65", "O 0.32 1.03 -0.63", "O 1.37 -1.36 -0.57", "O 1.27 0.14 1.71", "O 1.48 0.14 -2.64", "O -2.78 1.06 -0.64", "O -1.28 0.22 2.13", "O -1.28 -1.81 -0.79", "Be 2.95 1.02 -2.30", "O -2.50 -2.12 1.75", "Be -4.12 0.27 -0.08", "O -3.89 0.19 1.65", "Be 0.06 -2.30 -0.02", "Be -2.69 -2.45 -0.56", "O -3.91 -1.41 -0.62", "Be -1.15 -1.50 2.45", "Be -2.64 1.07 2.41"]}, "Bader_charges_and_volumes_in_r²SCAN": "W +1.15 e and 13.9 Å³; Be +1.75 e and 1.2 Å³; Be +1.68 e and 1.6 Å³", "elastic_dipole_eV": {"r²SCAN": [22.3, 31.6, 52.4, 4.3, -1.4, -1.4], "HSE06": [22.0, 32.4, 50.8, 4.2, -1.2, -1.6], "DD-r²SCAN": [22.8, 34.2, 52.3, 4.7, -1.0, -2.0]}, "relaxation_volume_Å3": {"r²SCAN": 25.3, "HSE06": 24.7, "DD-r²SCAN": 24.3}, "relaxation_volume_with_the_Fermi_level_at_the_conduction_band_Å3": {"r²SCAN": 41.1, "HSE06": 40.7, "DD-r²SCAN": 40.6}}, "hop": {"largest_moves_between_its_ends": "Be by (1.3, 0.0, 0.3) Å, W by (1.1, 0.5, -0.4) Å and Be by (0.1, 0.1, -1.1) Å", "barrier_eV": {"r²SCAN": 1.57, "HSE06": 1.56, "DD-r²SCAN": 1.64}, "migration_dipole_eV": {"r²SCAN": [-6.7, 2.6, 15.6, 4.3, -1.4, -1.4], "HSE06": [-7.2, 3.2, 14.8, 4.2, -1.2, -1.6], "DD-r²SCAN": [-7.8, 3.6, 15.2, 4.7, -1.0, -2.0]}, "migration_volume_Å3": {"r²SCAN": 2.7, "HSE06": 2.5, "DD-r²SCAN": 2.4}, "slopes_of_the_barrier": {"meV_per_%_of_biaxial_strain": {"(0 0 1)": {"r²SCAN": 95, "HSE06": 93, "DD-r²SCAN": 96}}, "meV_per_%_of_strain_under_uniaxial_stress": {"[1 0 0]": {"r²SCAN": 94, "HSE06": 100, "DD-r²SCAN": 107}, "[1 1 0]": {"r²SCAN": 22, "HSE06": 20, "DD-r²SCAN": 22}, "[0 1 0]": {"r²SCAN": -8, "HSE06": -15, "DD-r²SCAN": -21}}}, "classical_rates_with_an_assumed_prefactor_of_1e13_per_s": {"at_400_°C": {"log10_of_hops_per_s": {"r²SCAN": 1.2, "HSE06": 1.3, "DD-r²SCAN": 0.7}, "factor_at_1_GPa_of_pressure": {"r²SCAN": 0.75, "HSE06": 0.76, "DD-r²SCAN": 0.77}, "range_of_the_methods_in_decades": 0.6}}}, "agreement_of_the_methods": "Each of the defect's volumes and slopes has 3 to 4 methods. Of the 9 that aren't close to zero, they agree on every sign, and their range is a median 4% of the largest size.", "series_in_r²SCAN": {"hydrostatic_pressure": {"volume_change_%": [-1.5, 0.0, 1.5], "pressure_GPa": [3.47, 0.0, -3.27], "lowest_form": {"mean_distance_from_W_to_its_3_nearest_O_Å": [1.97, 1.975, 1.98]}, "saddle": {"mean_distance_from_W_to_its_4_nearest_O_Å": [2.026, 2.032, 2.038]}, "barrier_eV": [1.631, 1.573, 1.516]}, "biaxial_strain_on_(0 0 1)": {"strain_%": [-2.0, -1.0, 0.0, 1.0, 2.0], "stress_GPa": [-12.19, -5.82, 0.0, 5.32, 10.16], "volume_change_per_unit_strain": 1.65, "lowest_form": {"mean_distance_from_W_to_its_3_nearest_O_Å": [1.954, 1.964, 1.975, 1.986, 1.997]}, "saddle": {"mean_distance_from_W_to_its_4_nearest_O_Å": [2.018, 2.025, 2.032, 2.045, 2.045]}, "barrier_eV": [1.326, 1.464, 1.573, 1.612, 1.623]}, "uniaxial_stress_along_[1 0 0]_unless_another_is_named": {"strain_%": [-1.0, 0.0, 1.0], "stress_GPa": [-4.33, 0.0, 4.08], "volume_change_per_unit_strain": 0.62, "lowest_form": {"direction": ["[1 0 0]", null, "[1 1 0]"], "mean_distance_from_W_to_its_3_nearest_O_Å": [1.972, 1.975, 1.98]}, "saddle": {"direction": ["[1 0 0]", null, "[0 1 0]"], "mean_distance_from_W_to_its_4_nearest_O_Å": [2.033, 2.032, 2.043]}, "barrier_eV": [1.532, 1.573, 1.584]}}, "run_times": ["r²SCAN relaxation and search for lower states of the perfect supercell, in the DFT code (224 atoms): 176 s on 8 vCPUs (AMD EPYC).", "r²SCAN relaxation and search for lower states, in the DFT code (225 atoms): 383 s on 8 vCPUs (Intel Xeon).", "r²SCAN relaxations and searches for lower states under strain of the perfect supercell, in the DFT code, 5 runs (224 atoms): 192 to 613 s each on 8 vCPUs (AMD EPYC).", "r²SCAN relaxations and searches for lower states under strain, in the DFT code (225 atoms): 1,596 s on 8 vCPUs (AMD EPYC 9755).", "r²SCAN saddle search and search for lower states, in the DFT code (225 atoms): 1,987 s on 8 vCPUs (Intel Xeon).", "r²SCAN saddle searches and searches for lower states under strain, in the DFT code (225 atoms): 5,516 s on 8 vCPUs (AMD EPYC 9755).", "HSE06 relaxation and search for lower states of the perfect supercell, in the DFT code (224 atoms): 24 s on one H200.", "HSE06 relaxation and search for lower states, in the DFT code (225 atoms): 29 s on one H100.", "HSE06 saddle search and search for lower states, in the DFT code (225 atoms): 101 s on one H100.", "PBEsol relaxation and search for lower states of the perfect supercell, in the DFT code (224 atoms): 72 s on 8 vCPUs (AMD EPYC).", "PBEsol relaxation and search for lower states, in the DFT code (225 atoms): 129 s on 8 vCPUs (AMD EPYC 9755).", "PBEsol saddle search and search for lower states, in the DFT code (225 atoms): 763 s on 8 vCPUs (AMD EPYC 9755).", "DD-r²SCAN relaxation and search for lower states of the perfect supercell, in the DFT code (224 atoms): 37 s on one H200.", "DD-r²SCAN relaxation and search for lower states, in the DFT code (225 atoms): 45 s on one H100.", "DD-r²SCAN saddle search and search for lower states, in the DFT code (225 atoms): 170 s on one H100."]}